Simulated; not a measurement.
{"formula": "SrMg2Zn", "space_group": "P4/nmm", "property": "relaxed structure and formation energy", "method": {"name": "r²SCAN", "program": "dft", "known_error": "On alloys and other crystals with few anions or none in our tests, it missed measured formation enthalpies by 0.05 eV per atom and volumes by 1.5% on average. Its competing phases and elements may have used any of our builds. Put on one zero, their energies agreed within 0.13 meV per atom in nine of ten, but about one magnetic run in fifty ended in another state."}, "notes": ["A learned potential took the relaxation's first steps, and DFT finished it. No distortion of lower symmetry was looked for, except any that an order of spins or orbitals brings, so the crystal may be unstable against one.", "The hull is built from a list of measured and predicted phases of these elements, in the same method. Most of those were relaxed by a learned potential and then loosely by DFT, which in a few left the potential's cell as it was.", "The states at the Fermi level are averaged over about 0.1 eV.", "A label such as Mg1 counts that element's sites, in the structure's order.", "The formation energy is relative to fcc Sr (ferromagnetic in r²SCAN, unlike the real metal; the moments lower that metal by about 8 meV per Sr atom), hcp Mg and hcp Zn."], "structure": {"origin_choice": 2, "cell": {"a": 4.344, "c": 11.448}, "sites": [["Sr", "2c", 0.25, 0.25, 0.2596], ["Mg", "2a", 0.75, 0.25, 0], ["Mg", "2c", 0.25, 0.25, 0.5707], ["Zn", "2c", 0.25, 0.25, 0.8363]], "relaxed_in": "r²SCAN", "before_relaxation": {"source": "a calculated one from the Alexandria database", "space_group": "P4/nmm", "origin_choice": 2, "cell": {"a": 4.372, "c": 11.46}, "sites": [["Sr", "2c", 0.25, 0.25, 0.2601], ["Mg", "2a", 0.75, 0.25, 0], ["Mg", "2c", 0.25, 0.25, 0.5716], ["Zn", "2c", 0.25, 0.25, 0.8345]]}}, "values": {"formation_energy_eV_per_atom": -0.103, "energy_above_hull_meV_per_atom": 53, "cohesive_energy_eV_per_atom": 1.77, "band_gap_eV": 0.0, "states_at_fermi_level_per_eV_per_atom": 0.57, "unenhanced_sommerfeld_coefficient_mJ_per_K2_per_mol_of_atoms": 1.34, "density_g_per_cm3": 3.1, "volume_Å3_per_atom": 27.01, "magnetic_order": "none", "dimensions_of_bonding": 3, "is_polar": false, "nearest_neighbours_Å": {"Mg–Zn": 2.87, "Sr–Zn": 3.26}, "neighbours": {"Sr": "4 Zn at 3.26 Å and 9 Mg (1 at 3.56, 4 at 3.64 and 4 at 3.68 Å)", "Mg1": "4 Zn at 2.87 Å, 4 Mg at 3.07 Å and 4 Sr at 3.68 Å [cuboctahedron]", "Mg2": "1 Zn at 3.04 Å, 4 Mg at 3.47 Å and 5 Sr (1 at 3.56 and 4 at 3.64 Å)", "Zn": "5 Mg (4 at 2.87 and 1 at 3.04 Å) and 4 Sr at 3.26 Å"}, "lowest_mixture_of_other_formulas": [{"formula": "SrMg2Zn2", "space_group": "I4/mmm", "share_of_atoms": 0.625, "formation_energy_eV_per_atom": -0.178, "structure_is_from": "OQMD"}, {"formula": "SrMg2", "space_group": "P6_3/mmc", "share_of_atoms": 0.375, "formation_energy_eV_per_atom": -0.111, "structure_is_from": "the Materials Project"}], "energy_above_that_mixture_meV_per_atom": 50}, "notes_on_the_results": {"notes": ["The crystal lies 53 meV per atom above another structure of this formula, one from Alexandria in space group Cmcm. That structure has a formation energy of −0.156 eV per atom and 26.8 Å³ per atom, and is listed with 8 atoms in its primitive cell. On its own mesh of k-points, that structure's gap is zero in r²SCAN.", "No moments survive from a start with parallel spins."]}, "run_times": {"relaxation_and_ground_state": ["The learned potential PET-MAD, first guess at the structure, which DFT may not use (8 atoms): 10 s on 4 vCPUs (Intel Xeon).", "r²SCAN single point, 4 runs (8 atoms): from 6 s (144 k-points, light settings) to 11 s (144 k-points, spin-polarised, light settings) on 4 vCPUs (AMD EPYC), summing to 38 s.", "r²SCAN relaxation (8 atoms, 196 k-points, 4 steps): 13 s on 4 vCPUs (AMD EPYC).", "r²SCAN single point with band energies (8 atoms, 196 k-points, bands at 121 k-points): 6 s on 16 vCPUs (AMD EPYC).", "Together these used 5.7 vCPU-minutes."]}}